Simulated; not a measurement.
{"formula": "PdCuIn4", "space_group": "I422", "property": "plasma frequency and Fermi velocity", "method": {"name": "r²SCAN", "program": "The DFT code and BoltzTraP2 26.3.1", "known_error": "In our tests on 28 metals, its plasma frequencies missed the measured ones by 13% in the median and were mostly too high, most of all in the magnets Fe and FeSn, at 1.7 and 2.6 times the measured."}, "notes": ["BoltzTraP2 interpolated the bands from 1063 irreducible k-points. The sums over the Fermi surface are at 300 K, without spin–orbit coupling. The plasma frequency is Drude's, unscreened. All electrons are taken to have one mean free path λ, which isn't calculated. Correlations that make electrons heavier are left out."], "values": {"plasma_frequency_eV": 7.41, "rms_fermi_velocity_1e5_m_per_s": 10.3, "resistivity_times_mean_free_path_1e-16_ohm_m2": 9.88, "lowest_plasma_frequency_eV": 7.13, "highest_plasma_frequency_eV": 7.55, "resistivity_times_mean_free_path_along_best_axis_1e-16_ohm_m2": 9.77, "resistivity_times_mean_free_path_along_worst_axis_1e-16_ohm_m2": 10.1}, "structure": {"cell": {"a": 6.669, "c": 5.371}, "sites": [["Pd", "2a", 0, 0, 0], ["Cu", "2b", 0, 0, 0.5], ["In", "8j", 0.1613, 0.6613, 0.25]], "relaxed_in": "r²SCAN", "starting_structure": "a calculated one from the Alexandria database"}, "ground_state": {"method": "r²SCAN", "program": "dft", "energy_above_hull_meV_per_atom": 54, "magnetic_order": "none"}, "notes_on_the_results": {"notes": ["The plasma frequency is 7.55 eV in the ab plane and 7.13 along c, with a root mean square of 7.41. On their own k-mesh, these sums have 0.39 states per eV and atom at the Fermi level.", "The resistivity times λ is 9.77 × 10⁻¹⁶ Ω m² in the ab plane and 10.1 along c, with a harmonic mean of 9.88."]}, "run_times": {"this_property": ["r²SCAN single point with band energies, 2 runs (6 atoms, 360 k-points): 13 s (bands at 75 k-points) and 18 s (bands at 163 k-points) on 4 vCPUs (AMD EPYC).", "r²SCAN single point with band energies, 5 runs (6 atoms, 360 k-points): from 13 s (bands at 320 k-points) to 20 s (bands at 1,063 k-points) on 16 vCPUs (AMD EPYC), summing to 75 s.", "BoltzTraP2, band interpolation and Boltzmann transport, 4 runs (6 atoms, 5 bands): from 10 s (75 irreducible k-points) to 17 s (1,063 irreducible k-points) on 4 vCPUs (AMD EPYC), summing to 47 s.", "Together these used 25 vCPU-minutes."]}}